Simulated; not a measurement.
{"formula": "Cs4AgAuP2", "space_group": "C2/m", "property": "refractive index and optical absorption", "method": {"name": "r²SCAN+rVV10 by independent particles, moved to HSE06's gap, without excitons, local fields, phonons or spin–orbit coupling", "program": "dft", "known_error": "In our tests on 54 crystals with direct gaps over 1.2 eV, it missed the refractive index measured below the gap by 3% on average, while Abbe numbers were about a quarter too high, and absorption near the edge was often only half the measured."}, "notes": ["If p, d or f levels of Au form a band edge, spin–orbit coupling mixes them, which can brighten a weak or forbidden transition, though not one that parity forbids, and can shrink the spread between polarisations.", "The onsets share the error of HSE06's gap. In our tests on 80 compounds of Cu or Ag, HSE06 missed the measured gap by 0.35 eV on average, and was usually too narrow."], "caution": "Some of these results are doubtful; see the notes after them.", "values": {"refractive_index_at_long_wavelengths": 2.6, "electronic_permittivity": 6.77, "refractive_index_at_589_nm": 3.23, "refractive_index_at_589_nm_by_polarisation": {"along b": 2.56, "at 16° from a": 3.24, "at 17° from c": 3.79}, "birefringence_at_long_wavelengths": 0.449, "birefringence_at_589_nm": 1.227, "abbe_number": null, "onset_of_direct_absorption_at_1_per_μm_eV": 1.66, "onset_above_band_gap_eV": 0.25, "onset_of_direct_absorption_at_10_per_μm_eV": 2.28, "direct_absorption_at_589_nm_per_μm": 8.2, "efficiency_of_an_ideal_solar_cell_0.5_μm_thick_by_direct_absorption_percent": 25.6}, "structure": {"cell": {"a": 7.816, "b": 10.862, "c": 6.333, "beta": 90.23}, "sites": [["Cs", "8j", 0.146, 0.3287, 0.7488], ["Ag", "2a", 0, 0, 0], ["Au", "2c", 0, 0, 0.5], ["P", "4i", 0.2346, 0, 0.747]], "relaxed_in": "r²SCAN+rVV10", "starting_structure": "a calculated one from the Open Quantum Materials Database"}, "ground_state": {"method": "r²SCAN+rVV10", "program": "dft", "energy_above_hull_meV_per_atom": 0, "magnetic_order": "none"}, "notes_on_the_results": {"notes": ["Every transition is moved up by 0.39 eV, which makes the least direct gap 1.45 eV, as in HSE06. The band gap in HSE06 is 1.41 eV, and without phonons nothing is absorbed between the two.", "The transition across r²SCAN+rVV10's least direct gap, at Γ, is weak: its Kane energy 2|p|²/m is 0.33 eV, as a mean over polarisations. The first transition at that point whose mean Kane energy is 1 eV or more lies 0.83 eV higher.", "Some polarisation reaches 1 per μm at 1.49 eV, and at 2.05 eV all of them do, a spread of 0.55 eV. The first polarisation lies along b and the last at 8° from c, 90° apart.", "Up to 8 eV, the mean ε₂, smoothed by 0.1 eV, has peaks of 8.0 at 3.3 eV and 6.5 at 4.7 eV.", "Light of 589 nm lies above the direct gap, so the index there is the real part of a complex one, which we haven't tested and which can change fast with the wavelength. The mean index rises by 0.1317 from 656 to 486 nm, for an Abbe number of 16.9, which doesn't count, since the crystal absorbs at or near those wavelengths.", "Sunlight (AM1.5G) offers 32.3 mA/cm² above the band gap of 1.41 eV, of which a film 500 nm thick on a mirror, with no reflection at its front, absorbs 25.0. With only the radiative loss of a perfect absorber with that gap, a film's efficiency would be 25.6%.", "The remaining notes are on the crystal's structure and ground state.", "At its size, the gap in r²SCAN+rVV10 is typically 20 to 40% too narrow, by our tests, and can be under half the real one."]}, "run_times": {"this_property": ["HSE06 single point with band energies (8 atoms, 64 k-points, bands at 1 k-point): 46 s on 16 vCPUs (Intel Xeon).", "r²SCAN+rVV10 single point with independent-particle optics (8 atoms, 72 k-points, 36-point k-mesh for the optics, 89 bands, k·p interpolation between the k-points): 90 s on 4 vCPUs (Intel Xeon).", "r²SCAN+rVV10 single point with independent-particle optics (8 atoms, 72 k-points, 1 k-point for the optics, 14 empty bands): 53 s on 4 vCPUs (Intel Xeon).", "Together these used 22 vCPU-minutes."]}}